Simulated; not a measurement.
{"formula": "Fe2Rh4GaAl", "space_group": "P4/mmm", "property": "electric field gradients and quadrupole couplings", "method": {"name": "r²SCAN", "program": "dft", "known_error": "In our tests on 74 crystals, none a known magnet or with a U, 83 quadrupole couplings lay typically 10% from the measured ones, but small ones can be far off, and in four salts with nearly degenerate d orbitals Fe's Mössbauer splittings were mostly 1.6 to 3 times too large."}, "notes": ["The gradients are for atoms at rest. Vzz is the tensor's principal value of largest size. A coupling is the size of eQVzz/h, for the isotope's tabulated quadrupole moment Q (Stone, IAEA, INDC(NDS)-0833, 2021). A site's number counts its element's sites in the structure's order.", "The gradients are those of the magnetic state, whose order, uneven filling of the orbitals or slight distortion can give a site a gradient or an asymmetry that the structure's symmetry forbids. Where it makes a site's atoms differ, the largest is given. An NQR line leaves out the hyperfine field of that order, which would split it.", "The remaining notes are on the crystal's structure and ground state.", "r²SCAN can give a metal moments that are too large, or that the real one lacks, and can choose the wrong order."], "caution": "Some of these results are doubtful; see the notes after them.", "values": {"sites": {"Fe1": {"Vzz_1e21_V_per_m2": 1.27, "asymmetry": 0.0}, "Fe2": {"Vzz_1e21_V_per_m2": -0.5, "asymmetry": 0.0}, "Rh": {"Vzz_1e21_V_per_m2": null}, "Ga": {"Vzz_1e21_V_per_m2": 0.12, "asymmetry": 0.0, "isotope": "69Ga", "quadrupole_coupling_size_MHz": 0.513, "highest_NQR_line_MHz": 0.257}, "Al": {"Vzz_1e21_V_per_m2": -0.04}}}, "structure": {"cell": {"a": 4.243, "c": 5.944}, "sites": [["Fe", "1a", 0, 0, 0], ["Fe", "1d", 0.5, 0.5, 0.5], ["Rh", "4i", 0, 0.5, 0.249], ["Ga", "1b", 0, 0, 0.5], ["Al", "1c", 0.5, 0.5, 0]], "relaxed_in": "r²SCAN", "starting_structure": "a calculated one from the Open Quantum Materials Database"}, "ground_state": {"method": "r²SCAN", "program": "dft", "energy_above_hull_meV_per_atom": 0, "magnetic_order": "ferromagnetic"}, "notes_on_the_results": {"notes": ["In 10²¹ V/m², Vzz comes out as +0.2 (asymmetry 0.31) at Rh. That isn't given as a value, since it changes much with the k-points.", "At Al, a coarser mesh of k-points changes the gradient by 17%.", "By Löwdin's projections, Al's p orbital along the axis of Vzz holds 0.82 electrons, and the two across it 0.82 each on average. These counts move charge from anions to cations, so they compare only between sites with like neighbours, and to about 0.03 electron. In our tests an imbalance of under 0.2 electron followed the gradient poorly.", "At Fe1, Fe2 and Ga, a coarser mesh of k-points may change the gradient by up to a quarter, or by 0.04 × 10²¹ V/m² where it is small.", "At Al the asymmetry comes out as 0.00, with Vzz along c, and 27Al's coupling and highest NQR line as 0.131 and 0.039 MHz. Only Vzz is given as a value, and it shows only that the gradient is near zero, since in a metal so small a one may be mostly the k-mesh's noise."]}, "run_times": {"this_property": ["r²SCAN single point with electric field gradients, 2 runs (8 atoms, spin-polarised): 35 s (1,694 k-points) and 60 s (3,600 k-points) on 16 vCPUs (AMD EPYC).", "r²SCAN single point (8 atoms, 768 k-points, spin-polarised): 82 s on 4 vCPUs (AMD EPYC).", "Together these used 31 vCPU-minutes."]}}